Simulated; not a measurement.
{"formula": "YbSiF7", "space_group": "P2_1", "property": "electric field gradients and quadrupole couplings", "method": {"name": "r²SCAN", "program": "dft", "known_error": "In our tests on 74 crystals, none a known magnet or with a U, 83 quadrupole couplings lay typically 10% from the measured ones, but small ones can be far off, and in four salts with nearly degenerate d orbitals Fe's Mössbauer splittings were mostly 1.6 to 3 times too large."}, "notes": ["The gradients are for atoms at rest. Vzz is the tensor's principal value of largest size. A site's number counts its element's sites in the structure's order.", "Spin–orbit coupling is left out, which can move the gradients at and beside Yb. In our tests it moved some heavy elements' by next to nothing, and Bi's in Bi₂Se₃ by over half.", "The gradients are those of the magnetic state, whose order, uneven filling of the orbitals or slight distortion can give a site a gradient or an asymmetry that the structure's symmetry forbids. Where it makes a site's atoms differ, the largest is given.", "The remaining notes are on the crystal's structure and ground state.", "r²SCAN binds trivalent Yb too weakly, by about 0.6 eV for each Yb atom beyond its usual error, and divalent YbCl₂ by 0.4, in our tests against measurement. It also puts Yb's filled 4f levels too high, which narrows the gap of a compound of divalent Yb or closes it.", "Beside the open 4f shell of trivalent Ce, Eu or Yb, the gap in r²SCAN usually opens at the 4f levels, and was 4 to 8 times too narrow in our tests on five oxides.", "With spin–orbit coupling a gap in r²SCAN is usually too narrow, so it needn't be nearer the real one than the gap without.", "r²SCAN can choose the wrong magnetic order, or give one to a crystal that really has none."], "caution": "The crystal's structure or ground state is in some doubt; see the notes after the results.", "values": {"sites": {"Yb": {"Vzz_1e21_V_per_m2": null}, "Si": {"Vzz_1e21_V_per_m2": 0.59, "asymmetry": 0.78}, "F1": {"Vzz_1e21_V_per_m2": 14.6, "asymmetry": 0.08, "Vzz_axis": "towards a neighbouring Si"}, "F2": {"Vzz_1e21_V_per_m2": 14.0, "asymmetry": 0.05, "Vzz_axis": "towards a neighbouring Si"}, "F3": {"Vzz_1e21_V_per_m2": 6.33, "asymmetry": 0.71, "Vzz_axis": "at 28° to its shortest bond (to Yb)"}, "F4": {"Vzz_1e21_V_per_m2": 15.0, "asymmetry": 0.05, "Vzz_axis": "towards a neighbouring Si"}, "F5": {"Vzz_1e21_V_per_m2": 14.0, "asymmetry": 0.07, "Vzz_axis": "along c (towards a neighbouring Si)"}, "F6": {"Vzz_1e21_V_per_m2": 14.7, "asymmetry": 0.07, "Vzz_axis": "towards a neighbouring Si"}, "F7": {"Vzz_1e21_V_per_m2": 14.1, "asymmetry": 0.06, "Vzz_axis": "towards a neighbouring Si"}}}, "structure": {"cell": {"a": 5.662, "b": 5.156, "c": 7.615, "beta": 102.03}, "sites": [["Yb", "2a", 0.1629, 0, 0.1891], ["Si", "2a", 0.308, 0.0178, 0.7206], ["F", "2a", 0.0873, 0.7952, 0.7115], ["F", "2a", 0.1006, 0.2606, 0.7], ["F", "2a", 0.0908, 0.6426, 0.0353], ["F", "2a", 0.2686, 0.0064, 0.4955], ["F", "2a", 0.3534, 0.0343, 0.9465], ["F", "2a", 0.4747, 0.2859, 0.2607], ["F", "2a", 0.4791, 0.7474, 0.2769]], "relaxed_in": "r²SCAN", "starting_structure": "a guess, made by putting other elements into another crystal's structure, and relaxing or resizing it with learned potentials"}, "ground_state": {"method": "r²SCAN", "program": "dft", "energy_above_hull_meV_per_atom": 0, "magnetic_order": "ferromagnetic", "kind_of_order_is_decided_in_this_method": false}, "notes_on_the_results": {"notes": ["In 10²¹ V/m², Vzz comes out as −9.16 (asymmetry 0.69) at Yb. That isn't given as a value, since the f shell may be partly filled, and this calculation can't be relied on for which of its orbitals are filled.", "By Löwdin's projections, F1's p orbital along the axis of Vzz holds 1.76 electrons, and the two across it 1.93 each on average; F4's p orbital along the axis of Vzz holds 1.76 electrons, and the two across it 1.93 each on average; F6's p orbital along the axis of Vzz holds 1.76 electrons, and the two across it 1.93 each on average. These counts move charge from anions to cations, so they compare only between sites with like neighbours, and to about 0.03 electron. In our tests an imbalance of under 0.2 electron followed the gradient poorly.", "The remaining notes are on the crystal's structure and ground state.", "The magnetic order is undecided, since the lowest states are too close to rank with confidence."]}, "run_times": {"this_property": ["r²SCAN single point with electric field gradients (18 atoms, 210 k-points, spin-polarised): 5.0 min on 16 vCPUs (Intel Xeon).", "r²SCAN single point (18 atoms, 210 k-points, spin-polarised): 6.0 min on 16 vCPUs (Intel Xeon).", "Together these used 2.9 vCPU-hours."]}}